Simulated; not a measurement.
{"formula": "YPd6Au2", "space_group": "P4_2/mnm", "property": "optical response and colour of a metal", "method": {"name": "r²SCAN", "program": "dft", "known_error": "In our tests on 21 metals, its reflectance near 633 nm missed the measured one by 4 percentage points in the median, but by 19 to 28 in copper, TiN and AuAl₂, and in an earlier test by 38 in VN."}, "notes": ["The spectrum is that of independent particles, without local fields or spin–orbit coupling. The free electrons' damping isn't calculated, but taken as 0.1 eV. The transitions between bands are smeared by 0.1 eV, and their lifetimes, which would smooth peaks and dips, are left out.", "A reflectance is a flat surface's at normal incidence, and the colour is that of its mirror reflection in daylight. They and ε are means over polarisations. The film is free-standing and has that mean ε, and the sunlight is AM1.5G. The sphere is far smaller than the wavelength, and a value for a range is a mean over photon energy.", "r²SCAN puts the filled d bands of Au too high, so any transitions from them begin too low, in a true metal by some tenths of an eV.", "The lowest plasmon is taken as the first energy at which ε₁ rises through zero with an ε₂ under 2, or under 5 if that zero is sharp."], "structure": {"cell": {"a": 8.464, "c": 4.145}, "sites": [["Y", "2a", 0, 0, 0], ["Pd", "4f", 0.3343, 0.3343, 0], ["Pd", "8i", 0.005, 0.3362, 0], ["Au", "4g", 0.3239, 0.6761, 0]], "relaxed_in": "r²SCAN", "starting_structure": "a calculated one from the Alexandria database"}, "values": {"unscreened_plasma_energy_of_free_electrons_eV": 4.1, "least_unscreened_plasma_energy_over_polarisations_eV": 3.49, "polarisation_of_plasmon_and_onset": "across c", "lowest_plasmon_eV": null, "interband_onset_eV": null, "reflectance_percent": {"450 nm": 46, "550 nm": 53, "633 nm": 54, "650 nm": 54}, "permittivity_at_633_nm": {"ε1": -2.1, "ε2": 18}, "interband_ε2": {"0.5 eV": 62, "0.75 eV": 37, "1 eV": 31, "1.25 eV": 24, "1.5 eV": 21, "2 eV": 17, "3 eV": 14, "5 eV": 6.1}, "plasmonic_quality_−ε1/ε2_at_633_nm": 0.12, "colour_CIELAB": {"L*": 77, "a*": 0, "b*": 5, "C*": 5}, "sunlight_absorbed_by_an_opaque_piece_percent": 41, "daylight_through_a_10_nm_film_percent": 28, "width_of_hyperbolic_range_eV": 0.0, "absorption_of_a_small_sphere_in_water_um2_per_um3": {"400 to 700 nm": 17, "700 to 1350 nm": 6.0}, "mean_interband_ε2_from_800_to_2500_nm": 32}, "ground_state": {"method": "r²SCAN", "program": "dft", "energy_above_hull_meV_per_atom": 0, "magnetic_order": "none"}, "notes_on_the_results": {"notes": ["The free electrons' plasma energy is 4.10 eV (4.4 across c and 3.5 along c). The plasmon is given for light polarised across c, where the crystal conducts best. That polarisation's ε₁ first rises through zero at 2.56 eV, but with an ε₂ of 14 that is too damped to count as a plasmon. That polarisation has no plasmon up to 24 eV.", "For light polarised across c, the ε₂ of the transitions between bands is already over 1 at 0.3 eV, the lowest energy that is looked at, so no onset is given.", "At 633 nm, depending on the polarisation, it reflects 53% across c and 56% along c, a contrast of 4 points by the unrounded values.", "The absorption of a small sphere of it in water has no strong, clear peak between 0.5 and 5 eV, but rises to 82 μm² per μm³ by 5 eV. The sphere's plasmon needs ε₁ near −3.5 and a small ε₂.", "From 2.89 eV to 3.09 eV, ε₁ is negative for one polarisation and positive for another, and that is the widest of several such stretches. But to count as hyperbolic it has to be larger in size than ε₂ in both, and no such range is 0.05 eV wide. Within that stretch it comes nearest at 2.94 eV, where ε is 0.65 + 14i across c and −0.78 + 15i along c."]}, "run_times": {"this_property": ["r²SCAN single point with independent-particle optics (18 atoms, 192 k-points, 96-point k-mesh for the optics, 319 bands, k·p interpolation between the k-points): 7.5 min on 4 vCPUs (Intel Xeon)."]}}